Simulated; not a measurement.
{"formula": "HfZrNi2", "space_group": "Amm2", "property": "Bader charges", "method": {"name": "r²SCAN, with Bader's analysis of the density", "program": "our DFT code", "known_error": "In our tests on over 100 crystals, our DFT code's and VASP's mean charges of an element differed by 0.01 e in the median, and by about 0.3 e at most, in perchlorates, where our DFT code's match a calculation with all the electrons."}, "notes": ["A Bader charge is not an oxidation state: in a salt it's usually smaller, and in an alloy it also counts how the atoms share the space.", "Our own script averages the atoms' charges, and gives any maximum of the density on a bond between two like atoms of a non-metal or metalloid to those atoms.", "Electrons between the atoms, as in an electride, count as an atom's unless the density has a maximum there.", "The values leave out spin–orbit coupling."], "structure": {"cell": {"a": 4.043, "b": 3.24, "c": 9.928}, "sites": [["Hf", "2a", 0, 0, 0], ["Zr", "2b", 0.5, 0, 0.2776], ["Ni", "2a", 0, 0, 0.7213], ["Ni", "2b", 0.5, 0, 0.5544]], "relaxed_in": "r²SCAN", "starting_structure": "a calculated one from the Alexandria database"}, "values": {"mean_charges_e": {"Hf": 1.46, "Zr": 1.47, "Ni": -1.47}, "mean_basin_volumes_Å3": {"Hf": 14.7, "Zr": 14.3, "Ni": 18.0}}, "ground_state": {"method": "r²SCAN", "program": "our DFT code", "energy_above_hull_meV_per_atom": 1, "magnetic_order": "none"}, "run_times": {"this_property": ["Our DFT code, r²SCAN single point with Bader charges (4 atoms, 3,300 k-points): 74 s on 4 vCPUs (AMD EPYC)."]}}